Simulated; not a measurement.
{"formula": "C10H9BrCuNS", "space_group": "P-1", "property": "electric field gradients and quadrupole couplings", "method": {"name": "r²SCAN+rVV10", "program": "dft", "known_error": "In our tests on 74 crystals, 83 quadrupole couplings of various elements lay typically 10% from the measured ones, and within 25% four times in five, though small ones can be far off."}, "notes": ["The gradients are for atoms at rest. Vzz is the tensor's principal value of largest size. A coupling is the size of eQVzz/h, for the isotope's tabulated quadrupole moment Q (Stone, IAEA, INDC(NDS)-0833, 2021). A site's number counts its element's sites in the structure's order.", "Our tests had no ²H, and no ¹⁴N in a molecule. Where water or a CH₃, NH₃ or NH₄ group turns, a measured coupling is an average, and can be far smaller.", "The remaining notes are on the crystal's structure and ground state.", "r²SCAN binds monovalent Cu in halides too weakly against divalent Cu and the metal, by 0.3 to 0.5 eV for each Cu atom in our tests against measurement. So it makes the real CuCl, CuBr and CuI unstable, and halides with less Cu too stable.", "r²SCAN+rVV10 puts Cu's and Ag's filled d levels too high, so such a compound's gap is typically 0.6 to 1.1 eV too narrow, and can close."], "caution": "Some of these results are doubtful; see the notes after them.", "values": {"sites": {"N": {"Vzz_1e21_V_per_m2": -5.18, "asymmetry": 0.14, "isotope": "14N", "quadrupole_coupling_size_MHz": 2.56, "highest_NQR_line_MHz": 2.01}, "H1": {"Vzz_1e21_V_per_m2": 2.64, "asymmetry": 0.07, "isotope": "2H", "quadrupole_coupling_size_MHz": 0.182, "highest_NQR_line_MHz": 0.14}, "H2": {"Vzz_1e21_V_per_m2": 2.67, "asymmetry": 0.05, "isotope": "2H", "quadrupole_coupling_size_MHz": 0.184, "highest_NQR_line_MHz": 0.141}, "H3": {"Vzz_1e21_V_per_m2": 2.92, "asymmetry": 0.08, "isotope": "2H", "quadrupole_coupling_size_MHz": 0.202, "highest_NQR_line_MHz": 0.155}, "H4": {"Vzz_1e21_V_per_m2": 2.86, "asymmetry": 0.04, "isotope": "2H", "quadrupole_coupling_size_MHz": 0.198, "highest_NQR_line_MHz": 0.151}, "H5": {"Vzz_1e21_V_per_m2": 2.82, "asymmetry": 0.05, "isotope": "2H", "quadrupole_coupling_size_MHz": 0.195, "highest_NQR_line_MHz": 0.149}, "H6": {"Vzz_1e21_V_per_m2": 2.86, "asymmetry": 0.07, "isotope": "2H", "quadrupole_coupling_size_MHz": 0.198, "highest_NQR_line_MHz": 0.152}, "H7": {"Vzz_1e21_V_per_m2": 2.87, "asymmetry": 0.07, "isotope": "2H", "quadrupole_coupling_size_MHz": 0.198, "highest_NQR_line_MHz": 0.152}, "H8": {"Vzz_1e21_V_per_m2": 2.91, "asymmetry": 0.04, "isotope": "2H", "quadrupole_coupling_size_MHz": 0.201, "highest_NQR_line_MHz": 0.153}, "H9": {"Vzz_1e21_V_per_m2": 2.9, "asymmetry": 0.07, "isotope": "2H", "quadrupole_coupling_size_MHz": 0.2, "highest_NQR_line_MHz": 0.154}, "Cu": {"Vzz_1e21_V_per_m2": 10.5, "asymmetry": 0.92, "Vzz_axis": "at 89° to its shortest bond (to C)", "isotope": "63Cu", "quadrupole_coupling_size_MHz": 55.7, "highest_NQR_line_MHz": 31.5}, "C1": {"Vzz_1e21_V_per_m2": 3.64, "asymmetry": 0.3}, "C2": {"Vzz_1e21_V_per_m2": -4.74, "asymmetry": 0.55}, "C3": {"Vzz_1e21_V_per_m2": -2.49, "asymmetry": 0.12}, "C4": {"Vzz_1e21_V_per_m2": 2.65, "asymmetry": 0.76}, "C5": {"Vzz_1e21_V_per_m2": 2.25, "asymmetry": 0.42}, "C6": {"Vzz_1e21_V_per_m2": -2.27, "asymmetry": 0.02}, "C7": {"Vzz_1e21_V_per_m2": 3.21, "asymmetry": 0.36}, "C8": {"Vzz_1e21_V_per_m2": 3.01, "asymmetry": 0.05}, "C9": {"Vzz_1e21_V_per_m2": 2.6, "asymmetry": 0.35}, "C10": {"Vzz_1e21_V_per_m2": 2.88, "asymmetry": 0.04}, "S": {"Vzz_1e21_V_per_m2": 17.5, "asymmetry": 0.56, "isotope": "33S", "quadrupole_coupling_size_MHz": 29.3, "highest_NQR_line_MHz": 15.4}, "Br": {"Vzz_1e21_V_per_m2": -13.0, "asymmetry": 0.73, "isotope": "79Br", "quadrupole_coupling_size_MHz": 97.2, "highest_NQR_line_MHz": 52.7}}}, "structure": {"cell": {"a": 7.515, "b": 7.844, "c": 9.336, "alpha": 94.02, "beta": 96.01, "gamma": 110.15}, "sites": [["N", "2i", 0.1444, 0.4594, 0.3297], ["H", "2i", -0.014, 0.4244, 0.1286], ["H", "2i", 0.0132, 0.6287, 0.236], ["H", "2i", 0.2264, 0.833, 0.4133], ["H", "2i", 0.2432, 0.9026, 0.1703], ["H", "2i", 0.3328, 0.5574, 0.0859], ["H", "2i", 0.3776, 0.9787, 0.6601], ["H", "2i", 0.4054, 0.47, 0.784], ["H", "2i", 0.4426, 0.8874, 0.0755], ["H", "2i", 0.4708, 0.7999, 0.8428], ["Cu", "2i", 0.0312, 0.1085, 0.1629], ["C", "2i", 0.0879, 0.5389, 0.2022], ["C", "2i", 0.1256, 0.2822, 0.3235], ["C", "2i", 0.2301, 0.568, 0.4605], ["C", "2i", 0.2582, 0.6398, 0.1326], ["C", "2i", 0.265, 0.7538, 0.4932], ["C", "2i", 0.2807, 0.4669, 0.565], ["C", "2i", 0.3176, 0.8187, 0.1258], ["C", "2i", 0.3505, 0.8347, 0.6319], ["C", "2i", 0.3681, 0.5492, 0.7035], ["C", "2i", 0.402, 0.7339, 0.7356], ["S", "2i", 0.2142, 0.2408, 0.4898], ["Br", "2i", 0.1996, 0.1737, 0.938]], "relaxed_in": "r²SCAN+rVV10", "starting_structure": "a measured one from the Crystallography Open Database"}, "ground_state": {"method": "r²SCAN+rVV10", "program": "dft", "energy_above_hull_meV_per_atom": 264, "magnetic_order": "none"}, "notes_on_the_results": {"notes": ["By Löwdin's projections, Cu's d orbitals hold 9.74 electrons, and dxy + dx²−y² − (dxz + dyz)/2 − dz² is −0.08, with z along the axis of Vzz. These counts move charge from anions to cations, so they compare only between sites with like neighbours, and to about 0.03 electron. A positive imbalance makes Vzz more positive, but uneven p orbitals, which aren't counted, often outweigh it.", "Where the asymmetry is near 1, Vzz's sign and axis say little.", "The remaining notes are on the crystal's structure and ground state.", "Its volume ends 7% smaller than in the measured structure from which it began. The calculation leaves out thermal and zero-point expansion."]}, "run_times": {"this_property": ["r²SCAN+rVV10 single point with electric field gradients (46 atoms, 80 k-points): 16 s on 16 vCPUs (AMD EPYC).", "r²SCAN+rVV10 single point (46 atoms, 80 k-points): 22 s on 16 vCPUs (AMD EPYC).", "Together these used 10 vCPU-minutes."]}}